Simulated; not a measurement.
{"formula": "LaPd2GeP", "space_group": "I4mm", "property": "plasma frequency and Fermi velocity", "method": {"name": "r²SCAN", "program": "The DFT code and BoltzTraP2 26.3.1", "known_error": "In our tests on 28 metals, its plasma frequencies missed the measured ones by 13% in the median and were mostly too high, most of all in the magnets Fe and FeSn, at 1.7 and 2.6 times the measured."}, "notes": ["BoltzTraP2 interpolated the bands from 180 irreducible k-points. The sums over the Fermi surface are at 300 K, without spin–orbit coupling. The plasma frequency is Drude's, unscreened. All electrons are taken to have one mean free path λ, which isn't calculated. Correlations that make electrons heavier are left out."], "values": {"plasma_frequency_eV": 4.59, "rms_fermi_velocity_1e5_m_per_s": 6.28, "resistivity_times_mean_free_path_1e-16_ohm_m2": 15.0, "lowest_plasma_frequency_eV": 4.17, "highest_plasma_frequency_eV": 5.33, "resistivity_times_mean_free_path_along_best_axis_1e-16_ohm_m2": 11.9, "resistivity_times_mean_free_path_along_worst_axis_1e-16_ohm_m2": 17.3}, "structure": {"cell": {"a": 4.279, "c": 10.121}, "sites": [["La", "2a", 0, 0, 0], ["Pd", "4b", 0, 0.5, 0.244], ["Ge", "2a", 0, 0, 0.3784], ["P", "2a", 0, 0, 0.6157]], "relaxed_in": "r²SCAN", "starting_structure": "a calculated one from the Open Quantum Materials Database"}, "ground_state": {"method": "r²SCAN", "program": "dft", "energy_above_hull_meV_per_atom": 42, "magnetic_order": "none"}, "notes_on_the_results": {"notes": ["The plasma frequency is 4.17 eV in the ab plane and 5.33 along c, with a root mean square of 4.59. On their own k-mesh, these sums have 0.38 states per eV and atom at the Fermi level.", "The resistivity times λ is 17.3 × 10⁻¹⁶ Ω m² in the ab plane and 11.9 along c, with a harmonic mean of 15.0."]}, "run_times": {"this_property": ["r²SCAN single point with band energies, 3 runs (5 atoms, 512 k-points): from 19 s (bands at 89 k-points) to 28 s (bands at 320 k-points) on 4 vCPUs (AMD EPYC), summing to 72 s.", "BoltzTraP2, band interpolation and Boltzmann transport, 2 runs (5 atoms, 4 bands): 6 s (89 irreducible k-points) and 6 s (180 irreducible k-points) on 4 vCPUs (AMD EPYC).", "Together these used 5.6 vCPU-minutes."]}}